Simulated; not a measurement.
{"formula": "YMnO3", "space_group": "Pnma", "property": "infrared spectrum", "method": {"name": "r²SCAN+U (U = 1.7 eV on Mn), from the harmonic vibrations at Γ and the Born charges, with those charges from Berry phases, and with the electronic permittivity in HSE06", "program": "dft", "known_error": "In our tests of r²SCAN on 200 measured infrared and Raman lines of 41 crystals, half of the frequencies were within 1.6% and nine in ten within 7%, soft ones worst, but no intensity was compared with a measurement; none of those tests was on a magnet."}, "notes": ["In our tests HSE06's electronic permittivity was 5% below the measured one in MnO, and 7 to 25% below PBEsol+U's in four oxides.", "By symmetry, the optical modes are 7Ag + 5B1g + 7B2g + 5B3g, seen in Raman spectra alone; 9B1u + 7B2u + 9B3u, seen in infrared spectra alone; and 8Au, seen in neither.", "Only a few kinds of bond are examined in naming a mode's motion, so it may also stretch others.", "The lines are at their harmonic, transverse frequencies. Stability away from Γ wasn't calculated. Intensities are areas, averaged over directions and for a mole of the formula as it's written. A relative one has the largest as 100, and is null where symmetry forbids the line. Brackets give the direction of the field that is absorbed. Only the main shares of the kinetic energy are given.", "The remaining notes are on the crystal's structure and ground state.", "A real form can lie above another if it is made at high pressure or temperature. DFT can also misrank two forms, as r²SCAN puts rutile above anatase, and hcp Co above bcc.", "In our tests on oxides, the gap in r²SCAN with a U missed measured ones by 0.5 eV on average, and was about as often too wide as too narrow.", "r²SCAN+U can choose the wrong magnetic order, or give one to a crystal that really has none."], "structure": {"cell": {"a": 5.834, "b": 7.388, "c": 5.279}, "sites": [["Y", "4c", 0.0831, 0.25, 0.4822], ["Mn", "4a", 0, 0, 0], ["O", "4c", 0.4602, 0.25, 0.6146], ["O", "8d", 0.1731, 0.5544, 0.7017]], "relaxed_in": "r²SCAN+U (U = 1.7 eV on Mn)", "starting_structure": "a calculated one from the Materials Project"}, "values": {"infrared_active_lines": 25, "strongest_line_cm-1": 371, "its_intensity_km_per_mol": 714, "total_intensity_km_per_mol": 4329, "highest_polar_longitudinal_frequency_cm-1": 705, "lines": [{"frequency_cm-1": 103, "symmetry": "Au", "relative_intensity": null, "raman_active": false, "kinetic_energy": "Y 70%, Mn 22%"}, {"frequency_cm-1": 120, "symmetry": "B3u (∥ a)", "relative_intensity": 0, "raman_active": false, "kinetic_energy": "Y 64%, Mn 28%"}, {"frequency_cm-1": 143, "symmetry": "B1u (∥ c)", "relative_intensity": 2, "raman_active": false, "kinetic_energy": "Y 56%, Mn 37%"}, {"frequency_cm-1": 148, "symmetry": "Ag", "relative_intensity": null, "raman_active": true, "kinetic_energy": "Y 94%"}, {"frequency_cm-1": 149, "symmetry": "B2g", "relative_intensity": null, "raman_active": true, "kinetic_energy": "Y 95%"}, {"frequency_cm-1": 165, "symmetry": "Au", "relative_intensity": null, "raman_active": false, "kinetic_energy": "Mn 54%, O 44%"}, {"frequency_cm-1": 170, "symmetry": "B3g", "relative_intensity": null, "raman_active": true, "kinetic_energy": "Y 92%"}, {"frequency_cm-1": 177, "symmetry": "B2u (∥ b)", "relative_intensity": 29, "raman_active": false, "kinetic_energy": "O 43%, Y 37%, Mn 20%"}, {"frequency_cm-1": 180, "symmetry": "B2u (∥ b)", "relative_intensity": 0, "raman_active": false, "kinetic_energy": "Mn 83%"}, {"frequency_cm-1": 182, "symmetry": "Ag", "relative_intensity": null, "raman_active": true, "kinetic_energy": "Y 86%"}, {"frequency_cm-1": 196, "symmetry": "B1g", "relative_intensity": null, "raman_active": true, "kinetic_energy": "Y 80%, O 20%"}, {"frequency_cm-1": 203, "symmetry": "B1u (∥ c)", "relative_intensity": 34, "raman_active": false, "kinetic_energy": "Y 48%, O 27%, Mn 25%"}, {"frequency_cm-1": 209, "symmetry": "Au", "relative_intensity": null, "raman_active": false, "kinetic_energy": "Mn 69%, Y 22%"}, {"frequency_cm-1": 218, "symmetry": "B2g", "relative_intensity": null, "raman_active": true, "kinetic_energy": "Y 95%"}, {"frequency_cm-1": 228, "symmetry": "B3u (∥ a)", "relative_intensity": 0, "raman_active": false, "kinetic_energy": "Mn 57%, Y 41%"}, {"frequency_cm-1": 238, "symmetry": "B1u (∥ c)", "relative_intensity": 36, "raman_active": false, "kinetic_energy": "Mn 63%, O 19%, Y 18%", "motion": "stretches Mn–O"}, {"frequency_cm-1": 259, "symmetry": "B3u (∥ a)", "relative_intensity": 58, "raman_active": false, "kinetic_energy": "O 52%, Mn 37%"}, {"frequency_cm-1": 266, "symmetry": "Au", "relative_intensity": null, "raman_active": false, "kinetic_energy": "Mn 65%, O 32%"}, {"frequency_cm-1": 274, "symmetry": "B1g", "relative_intensity": null, "raman_active": true, "kinetic_energy": "O 91%"}, {"frequency_cm-1": 281, "symmetry": "B2u (∥ b)", "relative_intensity": 0, "raman_active": false, "kinetic_energy": "Mn 65%, O 35%", "motion": "stretches Mn–O"}, {"frequency_cm-1": 288, "symmetry": "Ag", "relative_intensity": null, "raman_active": true, "kinetic_energy": "O 87%"}, {"frequency_cm-1": 297, "symmetry": "B3u (∥ a)", "relative_intensity": 0, "raman_active": false, "kinetic_energy": "O 48%, Mn 31%, Y 21%"}, {"frequency_cm-1": 317, "symmetry": "Au", "relative_intensity": null, "raman_active": false, "kinetic_energy": "O 65%, Mn 35%"}, {"frequency_cm-1": 319, "symmetry": "B2g", "relative_intensity": null, "raman_active": true, "kinetic_energy": "O 95%"}, {"frequency_cm-1": 320, "symmetry": "B1u (∥ c)", "relative_intensity": 3, "raman_active": false, "kinetic_energy": "O 51%, Mn 35%"}, {"frequency_cm-1": 322, "symmetry": "Ag", "relative_intensity": null, "raman_active": true, "kinetic_energy": "O 99%"}, {"frequency_cm-1": 327, "symmetry": "B3g", "relative_intensity": null, "raman_active": true, "kinetic_energy": "O 94%"}, {"frequency_cm-1": 334, "symmetry": "B1u (∥ c)", "relative_intensity": 8, "raman_active": false, "kinetic_energy": "O 90%"}, {"frequency_cm-1": 335, "symmetry": "B3u (∥ a)", "relative_intensity": 12, "raman_active": false, "kinetic_energy": "O 75%"}, {"frequency_cm-1": 338, "symmetry": "B1g", "relative_intensity": null, "raman_active": true, "kinetic_energy": "O 93%"}, {"frequency_cm-1": 338, "symmetry": "B2u (∥ b)", "relative_intensity": 2, "raman_active": false, "kinetic_energy": "O 51%, Mn 43%"}, {"frequency_cm-1": 339, "symmetry": "B2g", "relative_intensity": null, "raman_active": true, "kinetic_energy": "O 97%"}, {"frequency_cm-1": 357, "symmetry": "B3g", "relative_intensity": null, "raman_active": true, "kinetic_energy": "O 99%", "motion": "stretches Mn–O"}, {"frequency_cm-1": 361, "symmetry": "B3u (∥ a)", "relative_intensity": 63, "raman_active": false, "kinetic_energy": "O 52%, Mn 45%"}, {"frequency_cm-1": 371, "symmetry": "B2u (∥ b)", "relative_intensity": 100, "raman_active": false, "kinetic_energy": "O 73%, Mn 25%"}, {"frequency_cm-1": 388, "symmetry": "Ag", "relative_intensity": null, "raman_active": true, "kinetic_energy": "O 95%"}, {"frequency_cm-1": 390, "symmetry": "Au", "relative_intensity": null, "raman_active": false, "kinetic_energy": "O 85%"}, {"frequency_cm-1": 410, "symmetry": "B1u (∥ c)", "relative_intensity": 33, "raman_active": false, "kinetic_energy": "Mn 72%, O 24%", "motion": "stretches Mn–O"}, {"frequency_cm-1": 448, "symmetry": "B3g", "relative_intensity": null, "raman_active": true, "kinetic_energy": "O 100%"}, {"frequency_cm-1": 461, "symmetry": "B1g", "relative_intensity": null, "raman_active": true, "kinetic_energy": "O 100%", "motion": "stretches Mn–O"}, {"frequency_cm-1": 466, "symmetry": "B2g", "relative_intensity": null, "raman_active": true, "kinetic_energy": "O 99%"}, {"frequency_cm-1": 469, "symmetry": "B1u (∥ c)", "relative_intensity": 65, "raman_active": false, "kinetic_energy": "O 86%"}, {"frequency_cm-1": 482, "symmetry": "Ag", "relative_intensity": null, "raman_active": true, "kinetic_energy": "O 100%", "motion": "stretches Mn–O"}, {"frequency_cm-1": 500, "symmetry": "B3u (∥ a)", "relative_intensity": 0, "raman_active": false, "kinetic_energy": "O 96%"}, {"frequency_cm-1": 506, "symmetry": "Ag", "relative_intensity": null, "raman_active": true, "kinetic_energy": "O 99%"}, {"frequency_cm-1": 522, "symmetry": "B3u (∥ a)", "relative_intensity": 24, "raman_active": false, "kinetic_energy": "O 64%, Mn 33%", "motion": "stretches Mn–O"}, {"frequency_cm-1": 525, "symmetry": "B1u (∥ c)", "relative_intensity": 2, "raman_active": false, "kinetic_energy": "O 97%"}, {"frequency_cm-1": 528, "symmetry": "B2g", "relative_intensity": null, "raman_active": true, "kinetic_energy": "O 99%"}, {"frequency_cm-1": 531, "symmetry": "B2u (∥ b)", "relative_intensity": 0, "raman_active": false, "kinetic_energy": "O 75%, Mn 25%", "motion": "stretches Mn–O"}, {"frequency_cm-1": 536, "symmetry": "Au", "relative_intensity": null, "raman_active": false, "kinetic_energy": "O 70%, Mn 30%", "motion": "stretches Mn–O"}, {"frequency_cm-1": 569, "symmetry": "B1u (∥ c)", "relative_intensity": 47, "raman_active": false, "kinetic_energy": "O 74%, Mn 24%", "motion": "stretches Mn–O"}, {"frequency_cm-1": 569, "symmetry": "Au", "relative_intensity": null, "raman_active": false, "kinetic_energy": "O 87%", "motion": "stretches Mn–O"}, {"frequency_cm-1": 571, "symmetry": "B3u (∥ a)", "relative_intensity": 15, "raman_active": false, "kinetic_energy": "O 77%, Mn 23%", "motion": "stretches Mn–O"}, {"frequency_cm-1": 577, "symmetry": "B2u (∥ b)", "relative_intensity": 68, "raman_active": false, "kinetic_energy": "O 89%", "motion": "stretches Mn–O"}, {"frequency_cm-1": 581, "symmetry": "B2g", "relative_intensity": null, "raman_active": true, "kinetic_energy": "O 100%", "motion": "stretches Mn–O"}, {"frequency_cm-1": 593, "symmetry": "B3g", "relative_intensity": null, "raman_active": true, "kinetic_energy": "O 100%", "motion": "stretches Mn–O"}, {"frequency_cm-1": 626, "symmetry": "B1g", "relative_intensity": null, "raman_active": true, "kinetic_energy": "O 97%", "motion": "stretches Mn–O"}]}, "ground_state": {"method": "r²SCAN+U", "program": "dft", "energy_above_hull_meV_per_atom": 7, "magnetic_order": "ferromagnetic"}, "notes_on_the_results": {"notes": ["The Born charges, as means over directions and each element's atoms, are 3.81 for Y, 3.30 for Mn and −2.37 for O. A line's dipole needn't follow from the mean Born charges, since their principal values run from −3.12 to −1.81 for O.", "The remaining notes are on the crystal's structure and ground state.", "The crystal lies 7 meV per atom above another structure of this formula, a measured one (COD 2011820) in space group P6_3cm.", "The gap depends on the magnetic order: on the k-points of the final runs in r²SCAN+U, an order with opposed spins at +4.5 meV per Mn has a gap about 0.9 eV wider than the given order's."]}, "run_times": {"this_property": ["r²SCAN+U finite-difference Γ-point phonons with their ground state (20 atoms, 160 k-points, spin-polarised): 14 min on 16 vCPUs (AMD EPYC).", "r²SCAN+U single point with Berry-phase polarisation, 18 runs (20 atoms, 245 k-points, spin-polarised): 76 s to 3.7 min each on 16 vCPUs (AMD EPYC), summing to 55 min.", "HSE06 single point (20 atoms, 36 k-points, spin-polarised): 2.8 min on 16 vCPUs (AMD EPYC).", "HSE06 DFPT permittivity and Born charges with their ground state (20 atoms, 36 k-points, 144-point k-mesh for the field's response in a reduced basis, 12-point k-mesh for the exact exchange in that response, spin-polarised): 83 min on 32 vCPUs (AMD EPYC).", "Together these used 64 vCPU-hours."]}}